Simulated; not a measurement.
{"step": "Hacac* → acac* + H*", "abbreviations": {"Hacac": "acetylacetone (enol), C5H8O2", "acac": "acetylacetonate, C5H7O2"}, "face": "Ni₂Al₃(10-11)", "about": "Part of a network of reactions for the thermal atomic layer deposition of Ni2Al3 on itself. The slab was cut from the crystal at rev-vdW-DF2's lattice (a = 4.023, c = 4.895 Å), and is 8.5 Å thick, with its lowest 56% of atoms held and Al outermost. In rev-vdW-DF2 it had the lowest surface energy of 27 endings of 9 low-index faces that aren't polar, each in its smallest cell, at chemical potentials midway between those of the film's equilibria with its two neighbouring solids. In rev-vdW-DF2's tests of this slab with Cl, CO and an adatom, a finer k-mesh than the energies' moved an energy of adsorption by up to 0.01 eV (0.9%), a wider cell (where the site was the same) by 0.01 eV (0.9%), and more held layers by 0.04 eV (2.9%), where the percentages are of those energies' mean size.", "method": "Plane-wave PAW DFT in our DFT code. rev-vdW-DF2 made the structures and vibrations, from starts that learned potentials proposed, and r²SCAN+rVV10, optB88-vdW and RPBE are single points on those structures. optB88-vdW is close kin to rev-vdW-DF2, so their agreement shows little, and RPBE has no dispersion, so it binds large fragments too weakly. A star marks what is adsorbed. Each fragment is alone in its cell on a clean face, where a film that grows is crowded and rough. Energies are electronic, with no zero-point energy unless they say so. The slab is Al60Ni30, with its lowest 50 atoms held, in a cell of 1.21 nm² by 27.5 Å, with a dipole correction. Its k-mesh is 2×2 shifted for structures and 3×3 for energies, which are extrapolated from a Gaussian smearing of 0.2 eV. Each energy had a search for lower electronic states. rev-vdW-DF2's also tested for a magnet, and the other methods have spin only where it found one. Wavenumbers are with the slab held still, so by the reduced mass the stretch of a bond to one of its atoms is too low, by up to about half where that atom is much the lighter. Reactants and products are each at their lowest found, and apart, from runs that aren't among those timed here. Free molecules and solids were relaxed in rev-vdW-DF2 too, in cells and meshes of their own, and each method has one cutoff for them and the slab. Atoms count as bonded within 1.22 times the sum of their covalent radii plus 0.1 Å, and hollows of different stacking aren't told apart.", "search": "The learned potential PET-MAD began 18 scans and 40 guesses with the bonds half made, and refined the lowest, which it also tried at 24 other places. Another learned potential climbed from 32 copies of the lowest tops. DFT tried 4 of the lowest paths, and a lower one may exist. Moves between sites and conformers are taken to be faster than the step. One calculator jumped between all these structures, which is the likely cause of any warning on its trajectory's energy.", "known_errors": ["Against 15 barriers of small molecules on Ru, Rh, Ir and NiAl, derived from measurements (three are those of functionals that match molecular beams, one of them RPBE), the mean absolute error was 0.41 eV (46% of the mean size) in rev-vdW-DF2, 0.50 (55%) in r²SCAN+rVV10, 0.35 (39%) in optB88-vdW and 0.16 (18%) in RPBE. On average rev-vdW-DF2 put the 7 from the gas 0.56 eV (77%) too low, the 5 splittings on the surface 0.29 eV (31%) too low and the 3 recombinations 0.28 eV (22%) too high. In rev-vdW-DF2, 29 differences between them of over 0.2 eV (0.87 on average) were 58% off, and 86% had the right sign. So rev-vdW-DF2 missed our pass mark (0.2 eV and 25%, with differences under 50% off and 85% right in sign). RPBE met it. Trends between faces are barely tested. No measured case had a halogen, a precursor or a large ligand, or was on Mo or a silicide.", "A random 162 steps were searched again on PET-MAD alone, about three times as hard and from another seed. In rev-vdW-DF2 its top was over 0.1 eV lower (about 14% of a typical barrier) in 24, and that much higher in 11. Only 10 of the lower ones were converged saddles that lead to the products, and those were at most 0.5 eV lower.", "As a test of the program alone, VASP made r²SCAN+rVV10 single points on the same structures for 1099 steps of smaller fragments without spin. Its barriers differed from our DFT code's by a mean 0.004 eV (0.6% of their mean size), and by at most 0.03."], "outcome": "The top is a saddle that was converged on DFT's forces, with a negative curvature along its mode. DFT relaxations from its two sides gave the structures before and after it. Those could stop at 0.05 eV/Å, so either may be a shelf and no true minimum.", "top_above_the_reactants_eV": {"rev-vdW-DF2": 1.13, "r²SCAN+rVV10": 1.21, "optB88-vdW": 1.14, "RPBE": 1.17, "range": "0.08 eV, 7% of their mean size (0.08 eV without RPBE)"}, "top_above_the_free_molecule_eV": {"rev-vdW-DF2": -1.69, "r²SCAN+rVV10": -1.88, "optB88-vdW": -1.83, "RPBE": -0.31, "range": "1.57 eV, 110% of their mean size (0.19 eV without RPBE)", "signs": "agree"}, "reaction_energy_eV": {"rev-vdW-DF2": -0.8, "r²SCAN+rVV10": -0.85, "optB88-vdW": -0.91, "RPBE": -0.62, "range": "0.29 eV, 36% of their mean size (0.11 eV without RPBE)", "signs": "agree"}, "rates": {"about": "By transition-state theory, at kT/h over the highest in free energy of the top and the two sides, with no tunnelling, diffusion or count of equivalent paths. Where two fragments meet, a constant is per site, and is to be multiplied by both coverages. The adsorbate's atoms vibrate harmonically on a rigid slab, with imaginary modes and those under 50 cm⁻¹ raised to that, which understates the entropy of what is loosely bound.", "°C": [200, 300, 400], "forward": {"rev-vdW-DF2_zero_point_change_to_the_top_eV": -0.2, "rev-vdW-DF2_prefactor_over_the_top_at_300_°C_per_s": "1.1e+13", "log10_rate_constant_per_s": {"rev-vdW-DF2": [3.1, 4.9, 6.2], "r²SCAN+rVV10": [2.2, 4.2, 5.6], "optB88-vdW": [2.9, 4.7, 6.0], "RPBE": [2.6, 4.5, 5.8], "range": [0.9, 0.7, 0.6], "range_without_RPBE": [0.9, 0.7, 0.6]}}, "backward": {"rev-vdW-DF2_zero_point_change_to_the_top_eV": -0.06, "rev-vdW-DF2_prefactor_over_the_top_at_300_°C_per_s": "7.8e+12", "log10_rate_constant_per_s": {"rev-vdW-DF2": [-7.0, -3.5, -1.1], "r²SCAN+rVV10": [-8.4, -4.7, -2.0], "optB88-vdW": [-8.4, -4.7, -2.0], "RPBE": [-5.7, -2.4, -0.1], "range": [2.7, 2.3, 1.9], "range_without_RPBE": [1.4, 1.2, 0.9]}}, "from_the_gas": {"about": "Of an ideal gas that is trapped at every collision, and then either leaves or takes this step, on 15 sites a nm².", "collisions_per_site_and_s_at_10_Pa": [8100.0, 7300.0, 6800.0], "log10_chance_per_collision": {"rev-vdW-DF2": [0.0, 0.0, 0.0], "r²SCAN+rVV10": [0.0, 0.0, 0.0], "optB88-vdW": [0.0, 0.0, 0.0], "RPBE": [-1.7, -2.5, -2.9], "range": [1.7, 2.5, 2.9], "range_without_RPBE": [0.0, 0.0, 0.0]}}}, "in_rev-vdW-DF2": {"apart": {"Hacac*": "O to 1 Al (×2); C to 1 Al", "acac*": "O to 1 Al; C to 1 Al (×2); O to 2 Al", "H*": "H to 1 Al"}, "along_the_path": {"before": {"eV_against_the_top_on_the_structures_mesh": -0.52, "parting_O14–H15_Å": 0.98, "bonded": "O to 1 Al (×2); C to 1 Al (×2)"}, "top": {"eV_against_the_top_on_the_structures_mesh": 0.0, "parting_O14–H15_Å": 1.29, "bonded": "O to 1 Al (×2); C to 1 Al (×2); H to 1 Al"}, "after": {"eV_against_the_top_on_the_structures_mesh": -0.9, "parting_O14–H15_Å": 2.35, "bonded": "O to 1 Al (×2); C to 1 Al (×2); H to 3 Al"}}, "at_the_top": {"bonds_to_the_slab_Å": {"O6–Al(s)": [1.84], "C7–Al(s)": [2.32], "C9–Al(s)": [2.06], "O14–Al(s)": [1.9], "H15–Al(s)": [1.9]}, "own_bonds_Å": {"C1–C5": 1.5, "C5–O6": 1.33, "C5–C7": 1.4, "C7–C9": 1.53, "C9–C10": 1.52, "C9–O14": 1.5}, "bader_charge_e": -2.58, "bader_charges_e": {"C1": 0.01, "C5": 0.6, "O6": -1.35, "C7": -0.34, "C9": -0.17, "C10": 0.04, "O14": -1.17}, "work_function_eV": {"clean": 3.87, "with_it": 3.72}, "largest_move_of_a_slab_atom_Å": 0.43, "wavenumbers_cm-1": "1208i 78 118 134 149 163 176 207 258 275 323 344 375 450 480 538 572 596 753 782 855 886 927 995 1001 1022 1058 1077 1167 1196 1331 1341 1347 1408 1412 1413 1431 1482 2903 2915 2965 2970 2995 2999 3029", "structure_Å": "C1 0.00 0.00 3.19; H2 -0.38 -0.87 2.63; H3 -0.60 0.07 4.11; H4 1.05 -0.17 3.47; C5 -0.19 1.26 2.40; O6 -1.41 1.41 1.88; C7 0.87 2.16 2.25; H8 1.75 1.85 2.82; C9 0.88 3.64 1.90; C10 0.33 4.47 3.06; H11 0.39 5.54 2.84; H12 0.89 4.27 3.99; H13 -0.73 4.20 3.22; O14 2.34 4.00 1.79; H15 2.69 2.92 1.17; Al(s) -1.81 0.72 0.22; Al(s) 1.14 1.46 0.05; Al(s) 0.11 4.11 0.05; Al(s) 2.93 4.70 0.13; Al(s) 3.73 1.95 -0.09"}}, "notes": ["No barrier was sought between the gas and its adsorbed state."], "run_times": ["a search for a fragment's poses with the learned potential PET-MAD (105 atoms): 1,127 s on 16 vCPUs (AMD EPYC).", "a search for a step's saddles with the learned potential PET-MAD (105 atoms): 1,604 s on 16 vCPUs (AMD EPYC).", "rev-vdW-DF2 search for a saddle and its ends in our DFT code, with the learned potential PET-MAD choosing the steps, 2 runs (105 atoms): 442 to 1,040 s each on 16 vCPUs (AMD EPYC, Intel Xeon).", "rev-vdW-DF2 relaxation of a slab in our DFT code (90 atoms): 31 s on 16 vCPUs (AMD EPYC).", "rev-vdW-DF2 single point on a slab in our DFT code, with a search for lower electronic states, 3 runs (90 to 105 atoms): 22 to 587 s each on 16 vCPUs (AMD EPYC, Intel Xeon).", "r²SCAN+rVV10 single point on a slab in our DFT code, with a search for lower electronic states, 2 runs (90 to 105 atoms): 209 to 214 s each on 16 vCPUs (Intel Xeon).", "optB88-vdW single point on a slab in our DFT code, with a search for lower electronic states, 2 runs (90 to 105 atoms): 52 to 123 s each on 16 vCPUs (AMD EPYC, Intel Xeon).", "RPBE single point on a slab in our DFT code, with a search for lower electronic states, 2 runs (90 to 105 atoms): 125 to 205 s each on 16 vCPUs (Intel Xeon).", "searches for saddles and their ends with a learned potential, and not DFT (105 atoms): 20 s on one shared H100.", "rev-vdW-DF2 force constants of an adsorbate by finite differences in our DFT code, 3 runs (105 atoms): 400 to 889 s each on 16 vCPUs (AMD EPYC, Intel Xeon)."]}